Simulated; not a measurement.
{"formula": "La2W2O9", "space_group": "P-1", "property": "elastic stiffness", "method": {"name": "r²SCAN, from the stresses under strains of about 1% with the atoms relaxed, at 0 K", "program": "dft", "known_error": "In our tests of r²SCAN on semiconductors and insulators without moments, the bulk modulus was typically 6% from the measured one (167 crystals), and the shear modulus 4%, mostly too high (57)."}, "notes": ["The constants are the independent ones, in Voigt's notation, with x along a and y in the plane of a and b.", "The first three moduli are a polycrystal's, as Hill's means of Reuss's and Voigt's bounds, and they give the sound speeds and the Debye temperature. The hydrostatic bulk modulus is a single crystal's, in the limit of zero pressure. The minimum conductivity is Cahill's estimate of what vibrations alone would carry in the same solid fully disordered, at high temperature, and isn't the crystal's.", "An elastically stable crystal can still have unstable vibrations.", "The values leave out spin–orbit coupling.", "The remaining notes are on the crystal's structure and ground state.", "In a wide-gap oxide of Ti, V, Nb, Ta, Mo or W, the gap in r²SCAN is typically 0 to 15% below the measured edge of absorption, by our tests."], "values": {"bulk_modulus_GPa": 103, "shear_modulus_GPa": 42.6, "young_modulus_GPa": 112, "poisson_ratio": 0.32, "elastically_stable": true, "elastic_constants_GPa": {"C11": 220, "C12": 84.3, "C13": 73.1, "C22": 148, "C23": 67.1, "C33": 178, "C44": 30.8, "C55": 44.1, "C66": 47.0, "C14": 4.1, "C15": -0.4, "C16": -11.5, "C24": 15.3, "C25": -2.6, "C26": -26.8, "C34": 9.3, "C35": 2.5, "C36": -7.9, "C45": 5.7, "C46": 3.0, "C56": -1.5}, "density_g_per_cm3": 7.47, "hydrostatic_bulk_modulus_GPa": 95.0, "bulk_modulus_bounds_GPa": [95.0, 111], "shear_modulus_bounds_GPa": [39.4, 45.8], "universal_anisotropy_index": 0.97, "bulk_over_shear_modulus": 2.41, "young_moduli_along_x_y_z_GPa": [162, 89.5, 139], "linear_compressibilities_along_x_y_z_per_TPa": [1.62, 5.65, 3.26], "longitudinal_sound_speed_km_per_s": 4.62, "transverse_sound_speed_km_per_s": 2.39, "mean_sound_speed_km_per_s": 2.67, "debye_temperature_K": 334, "minimum_lattice_thermal_conductivity_W_per_m_K": 0.92}, "structure": {"cell": {"a": 7.048, "b": 7.291, "c": 7.305, "alpha": 70.41, "beta": 83.42, "gamma": 84.98}, "sites": [["La", "2i", 0.124, 0.4123, 0.2708], ["La", "2i", 0.3427, 0.8486, 0.7419], ["W", "2i", 0.222, 0.9384, 0.2711], ["W", "2i", 0.3435, 0.3543, 0.7972], ["O", "2i", 0.0091, 0.0956, 0.2287], ["O", "2i", 0.1582, 0.7458, 0.4908], ["O", "2i", 0.1545, 0.3539, 0.6502], ["O", "2i", 0.1818, 0.5282, 0.9039], ["O", "2i", 0.2275, 0.818, 0.0887], ["O", "2i", 0.3127, 0.0899, 0.4167], ["O", "2i", 0.3565, 0.1971, 0.0545], ["O", "2i", 0.4787, 0.4649, 0.2919], ["O", "2i", 0.4873, 0.1543, 0.7233]], "relaxed_in": "r²SCAN", "starting_structure": "a measured one from the Crystallography Open Database"}, "ground_state": {"method": "r²SCAN", "program": "dft", "energy_above_hull_meV_per_atom": 0, "magnetic_order": "none"}, "run_times": {"this_property": ["r²SCAN relaxation in a fixed cell for the elastic constants, 13 runs (26 atoms, 60 k-points): from 53 s (4 steps) to 2.7 min (8 steps) on 16 vCPUs, summing to 25 min."]}}